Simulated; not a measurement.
{"formula": "V6MnSi", "space_group": "Pm-3", "property": "Bader charges", "method": {"name": "r²SCAN, with Bader's analysis of the density", "program": "our DFT code", "known_error": "In our tests on over 100 crystals, our DFT code's and VASP's mean charges of an element differed by 0.01 e in the median, and by about 0.3 e at most, in perchlorates, where our DFT code's match a calculation with all the electrons."}, "notes": ["A Bader charge is not an oxidation state: in a salt it's usually smaller, and in an alloy it also counts how the atoms share the space.", "Our own script averages the atoms' charges, and gives any maximum of the density on a bond between two like atoms of a non-metal or metalloid to those atoms.", "Electrons between the atoms, as in an electride, count as an atom's unless the density has a maximum there.", "The remaining notes are on the crystal's structure and ground state.", "r²SCAN can give a metal moments that are too large, or that the real one lacks, and can choose the wrong order."], "structure": {"cell": {"a": 4.681}, "sites": [["V", "6f", 0.247, 0, 0.5], ["Mn", "1a", 0, 0, 0], ["Si", "1b", 0.5, 0.5, 0.5]], "relaxed_in": "r²SCAN", "starting_structure": "a calculated one from the Alexandria database"}, "values": {"mean_charges_e": {"V": 0.43, "Mn": -1.11, "Si": -1.48}, "mean_basin_volumes_Å3": {"V": 11.5, "Mn": 15.7, "Si": 17.8}}, "ground_state": {"method": "r²SCAN", "program": "our DFT code", "energy_above_hull_meV_per_atom": 30, "magnetic_order": "ferrimagnetic"}, "run_times": {"this_property": ["Our DFT code, r²SCAN single point with Bader charges (8 atoms, 864 k-points, spin-polarised): 56 s on 4 vCPUs (AMD EPYC)."]}}